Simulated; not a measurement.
{"formula": "CsNpCl6", "space_group": "R-3m", "property": "orbital make-up of the electronic states", "method": {"name": "r²SCAN+U (U = 1 eV on Np), with Löwdin's projections of the states", "program": "dft", "known_error": "We haven't tested it with a U on an f shell, and without a U another choice of orbitals often changes a share by 10 to 60% of itself, and typically moves a centre by 0.1 eV, or by 0.3 for an early metal's d and 0.7 for a metal's p."}, "notes": ["The DFT code projects the states on free atoms' orbitals, made orthogonal by Löwdin's method, and our own script averages over energy, so counts and shares are approximate.", "A shell's centre is the mean energy of the middle 80% of its filled states, over all its element's atoms, and its marks are the means around their 10% and 90% points. Its count includes its share of the bonds, so a formally empty shell has one too.", "Energies are from the valence-band top, and states are counted down to −12 eV, or −17 for Cs 5p, Np 6d and Cl 3p. A shell may have gaps between its marks, so its centre is a mean and needn't be a level. Weight in a distant band can pull a mark far out, and the centre too.", "The U lowers the filled states of the shell that it acts on and raises the empty ones, so these figures depend on its size.", "In reality the 5f states of Np are much changed by spin–orbit coupling and by correlation, which are left out, so their figures are only a rough guide.", "The shares of the highest filled and the lowest empty state are means over any states that are degenerate with them. Those within 0.3 eV can differ, since a flatter band nearby can outweigh that state.", "The rest of the states lies in shells that aren't named, such as most elements' outer s, or in no orbital, as between the atoms. Most metals' empty p shells aren't projected on, so their neighbours' counts and shares take in part of that weight.", "The empty d shell of Cs isn't projected on, so the other atoms' shares take in part of that weight.", "The d shell of Np is wide enough to take in part of the neighbours' states, so its weight in the filled states can be too high.", "These states are calculated without spin–orbit coupling, which would split Cs 5p.", "The remaining notes are on the crystal's structure and ground state.", "The ground state's moments on neptunium are the spins alone, without the orbital moments that spin–orbit coupling brings. The real moments on neptunium, and their order, may be quite different, or they may vanish.", "r²SCAN+U can choose the wrong magnetic order, or give one to a crystal that really has none."], "caution": "The crystal's structure or ground state is in some doubt; see the notes after the results.", "values": {"filled_shells": {"Cs 5p": {"electrons_per_atom": 6.0, "centre_eV": -6.12, "lower_mark_eV": -6.1, "upper_mark_eV": -6.1}, "Np 6d": {"electrons_per_atom": 2.4, "centre_eV": null, "lower_mark_eV": null, "upper_mark_eV": -1.9}, "Np 5f": {"electrons_per_atom": 3.7, "centre_eV": -1.19, "lower_mark_eV": -1.8, "upper_mark_eV": -0.2}, "Cl 3p": {"electrons_per_atom": 5.3, "centre_eV": -1.47, "lower_mark_eV": -2.6, "upper_mark_eV": -0.5}}, "shares_within_0.3_eV_of_the_valence_band_top_percent": {"Cl 3p": 62, "Np 5f": 37, "the rest": 1}, "shares_within_0.3_eV_of_the_conduction_band_bottom_percent": {"Np 5f": 65, "Cl 3p": 33, "the rest": 2}, "shares_of_the_highest_filled_state_percent": {"Cl 3p": 52, "Np 5f": 47, "the rest": 1}, "shares_of_the_lowest_empty_state_percent": {"Np 5f": 68, "Cl 3p": 29, "the rest": 3}}, "structure": {"cell": {"a": 10.029, "c": 9.249}, "sites": [["Cs", "3a", 0, 0, 0], ["Np", "3b", 0, 0, 0.5], ["Cl", "18h", 0.1178, 0.8822, 0.66]], "relaxed_in": "r²SCAN+U (U = 1 eV on Np)", "starting_structure": "a calculated one from the Alexandria database"}, "ground_state": {"method": "r²SCAN+U", "program": "dft", "energy_above_hull_meV_per_atom": 17, "magnetic_order": "antiferromagnetic"}, "notes_on_the_results": {"notes": ["Part of Np 6d lies far down, among the s bands, which pull its lower mark down to −13.9 eV, and can pull its centre too, which comes out at −4.62 eV, so neither is given as a value.", "The highest energy at which Cs 5p holds most of the states is −6.06 eV, and the next band begins 3.05 eV above that.", "The remaining notes are on the crystal's structure and ground state.", "An order of the f orbitals strains the crystal by up to 0.7% and shifts atoms by up to 0.01 Å, which is averaged out in the structure that is given.", "The electrons with a U may settle in several states, and this is the lowest that a search found in this cell."]}, "run_times": {"this_property": ["r²SCAN+U single point with density of states (16 atoms, 36 k-points, 378-point k-mesh for the density of states, spin-polarised): 2.1 min on 16 vCPUs (AMD EPYC)."]}}